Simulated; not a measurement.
{"formula": "Ca2Ir4Ge3Sb", "space_group": "P-4m2", "property": "Bader charges", "method": {"name": "r²SCAN, with Bader's analysis of the density", "program": "our DFT code", "known_error": "In our tests on over 100 crystals, our DFT code's and VASP's mean charges of an element differed by 0.01 e in the median, and by about 0.3 e at most, in perchlorates, where our DFT code's match a calculation with all the electrons."}, "notes": ["Sites are numbered by element in the order of the structure's list, and are given only where an element's atoms differ by 0.05 e or more.", "A Bader charge is not an oxidation state: in a salt it's usually smaller, and in an alloy it also counts how the atoms share the space.", "Our own script averages the atoms' charges, and gives any maximum of the density on a bond between two like atoms of a non-metal or metalloid to those atoms.", "Electrons between the atoms, as in an electride, count as an atom's unless the density has a maximum there.", "The values leave out spin–orbit coupling."], "values": {"mean_charges_e": {"Ca": 1.45, "Ir": -1.11, "Ge": 0.32, "Sb": 0.57}, "charges_of_unlike_sites_e": {"Ir1": -0.87, "Ir2": -0.87, "Ir3": -1.34}, "mean_basin_volumes_Å3": {"Ca": 13.3, "Ir": 23.8, "Ge": 15.6, "Sb": 19.2}}, "structure": {"cell": {"a": 4.266, "c": 10.318}, "sites": [["Ca", "2g", 0, 0.5, 0.2394], ["Ir", "1a", 0, 0, 0], ["Ir", "1b", 0.5, 0.5, 0], ["Ir", "2g", 0, 0.5, 0.6367], ["Ge", "1c", 0.5, 0.5, 0.5], ["Ge", "2g", 0, 0.5, 0.8746], ["Sb", "1d", 0, 0, 0.5]], "relaxed_in": "r²SCAN", "starting_structure": "a calculated one from the Alexandria database"}, "ground_state": {"method": "r²SCAN", "program": "our DFT code", "energy_above_hull_meV_per_atom": 71, "magnetic_order": "none"}, "run_times": {"this_property": ["Our DFT code, r²SCAN single point with Bader charges (10 atoms, 486 k-points): 55 s on 4 vCPUs (AMD EPYC)."]}}